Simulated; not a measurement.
{"formula": "LuAl3", "space_group": "Pm-3m", "property": "vacancy", "of": {"defect": "Lu vacancy", "charge": 0}, "method": {"name": "r²SCAN supercell, relaxed in a fixed cell", "program": "dft", "known_error": "In 25 pure metals the vacancy's energy was 0.3 eV from the measured one on average and up to 1.1 eV off; no alloy or metallic compound was checked, and of magnetic compounds only two oxides, whose O vacancies were 0.3 and 0.9 eV too high."}, "notes": ["It is in a supercell of 48 atoms that repeats every 10.2 Å.", "Its cell was run without spin, so no moment was looked for.", "In the compound the chemical potential of Lu is at most its element's, and wherever it is lower, the vacancy costs less by as much."], "caution": "The crystal's structure or ground state is in some doubt; see the notes after the results.", "structure": {"cell": {"a": 4.159}, "sites": [["Lu", "1a", 0, 0, 0], ["Al", "3c", 0, 0.5, 0.5]], "relaxed_in": "r²SCAN", "starting_structure": "a calculated one from the Materials Project"}, "values": {"formation_energy_with_its_atom_put_in_its_element_eV": 2.53, "the_same_with_no_atom_moved_eV": 2.87, "element_as": "hcp Lu (space group P6_3/mmc, ferromagnetic in r²SCAN, unlike the real metal; the moments lower that metal by about 25 meV per Lu atom)", "change_of_net_moment_muB": null}, "ground_state": {"method": "r²SCAN", "program": "dft", "energy_above_hull_meV_per_atom": 0, "magnetic_order": "none"}, "notes_on_the_results": {"notes": ["Relaxing moves the nearest atoms: 12 Al by 0.10 Å inwards.", "A learned potential (PET-OMat) gave DFT its first guess, and found no other low minimum by pushing the atoms around this vacancy.", "The remaining notes are on the crystal's structure and ground state.", "Learned potentials relaxed some other structures of this formula and put them higher, and DFT didn't calculate them, so one may still be lower."]}, "run_times": {"this_property": ["The learned potential PET-OMat, relaxations of a supercell with a vacancy (47 atoms, 1 defect position): 34 s on 16 vCPUs (AMD EPYC).", "r²SCAN relaxation in a fixed cell, 2 runs (3×3×3 k-mesh): 15 s (48 atoms, 3 steps) and 21 s (47 atoms, 4 steps) on 16 vCPUs (AMD EPYC).", "r²SCAN single point, 2 runs (4 atoms): 8 s (324 k-points) and 13 s (2,304 k-points) on 4 vCPUs (Intel Xeon).", "r²SCAN single point, 2 runs (47 atoms): 13 s (3×3×3 k-mesh) and 52 s (192 k-points) on 16 vCPUs (AMD EPYC).", "Together these used 37 vCPU-minutes.", "Its runs, timed or not, include those on the perfect crystal, but not any shared ones behind its element's energy."]}}